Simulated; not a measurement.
{"formula": "C20H14N2O8", "space_group": "P-1", "property": "point defect", "of": {"defect": "O vacancy", "site": ["O", "2i", 0.4095, 0.4147, 0.3936]}, "method": {"name": "HSE06 supercell at one k-point, with the atoms held where r²SCAN+rVV10 left them after a search in PBEsol, and corrected for its size", "program": "VASP 6.6.1, with our DFT code for the band gap and the permittivities, and pydefect 0.10.1 for the correction", "known_error": "Seven anion vacancies' levels were 0.5 eV from measured ones on average."}, "notes": ["Charges from +2 to −2 were calculated, in a supercell of 132 atoms whose images lie 10.9 Å apart. There, at one mean-value k-point, away from Γ, VASP relaxed 15 defect structures with PBEsol, and then, with r²SCAN+rVV10, the best at each charge that the defect held. A relaxation stops, often at its first step in the second functional, once it is predicted to gain under 4 meV more in the first or 8 meV in the second, and that gain is counted. One that runs out of steps may have up to 50 meV left. The size correction (after Kumagai and Oba) uses a static permittivity of 3.3 to 8.5 by axis. Of three sites it is on the one that is lowest at a charge of 0, by 0.17 and 1.67 eV in PBEsol. Its other charges were started only there, and on another site its levels may differ. Of the four sites that O has, only three were calculated.", "VASP then ran HSE06 on one of the defect's structures and on the perfect cell, with the atoms held. Those are the states that were stable in r²SCAN or might become so, and the hybrid hasn't tested any other charge. The valence-band top is the perfect cell's highest level, moved by r²SCAN's step from its k-point to the true top, and the gap of 2.3 eV is HSE06's by our DFT code.", "Only the nearest neighbours are listed, so longer bonds may be left out."], "caution": "The crystal's structure or ground state is in some doubt; see the notes after the results.", "structure": {"cell": {"a": 3.629, "b": 10.012, "c": 12.196, "alpha": 67.95, "beta": 83.53, "gamma": 84.18}, "sites": [["C", "2i", 0.034, 0.2123, 0.2861], ["C", "2i", 0.0462, 0.659, 0.321], ["C", "2i", 0.0966, 0.9774, 0.4589], ["C", "2i", 0.1134, 0.7295, 0.1888], ["C", "2i", 0.1142, 0.29, 0.1677], ["C", "2i", 0.1684, 0.0673, 0.3347], ["C", "2i", 0.2879, 0.5373, 0.3171], ["C", "2i", 0.3677, 0.6018, 0.1907], ["C", "2i", 0.3788, 0.0071, 0.2588], ["C", "2i", 0.4502, 0.0898, 0.1403], ["H", "2i", 0.015, 0.4016, 0.1253], ["H", "2i", 0.1345, 0.7344, 0.6615], ["H", "2i", 0.2092, 0.8664, 0.4832], ["H", "2i", 0.2754, 0.3869, 0.4774], ["H", "2i", 0.3796, 0.2961, 0.0092], ["H", "2i", 0.3846, 0.9501, 0.9219], ["H", "2i", 0.4926, 0.8962, 0.2929], ["O", "2i", 0.005, 0.8409, 0.1117], ["O", "2i", 0.1418, 0.3043, 0.6015], ["O", "2i", 0.4095, 0.4147, 0.3936], ["O", "2i", 0.4344, 0.4323, 0.8861], ["N", "2i", 0.3186, 0.2281, 0.0985]], "relaxed_in": "r²SCAN+rVV10", "starting_structure": "a measured one from the Crystallography Open Database"}, "values": {"host_band_gap_eV": 2.29, "stable_charges": [0], "transition_levels": []}, "ground_state": {"method": "r²SCAN+rVV10", "program": "our DFT code", "energy_above_hull_meV_per_atom": 295, "magnetic_order": "none"}, "notes_on_the_results": {"notes": ["The defect is neutral at every Fermi level, with no level found in the gap. No positive state was found to be stable in the gap. No negative state was found to be stable in the gap.", "Counting from the valence-band top, the study from r²SCAN+rVV10's energies, in the same gap, has no level in the gap.", "At a charge of 0, one H atom nearby moves 1.0 Å, into the empty site, and then has 1 C at 1.08 Å.", "The remaining notes are on the crystal's structure and ground state.", "Its volume ends 6% smaller than in the measured structure from which it began. The calculation leaves out thermal and zero-point expansion.", "In our tests on crystals of molecules, so narrow a gap in r²SCAN+rVV10 was typically 25 to 40% narrower than HSE06's, which may itself be too narrow."]}, "run_times": {"this_property": ["Our DFT code, r²SCAN single point, 2 runs (44 atoms): 5 s (32 k-points) and 15 s (108 k-points) on 16 vCPUs (AMD EPYC).", "Our DFT code, r²SCAN single point with band energies, 3 runs (44 atoms): from 5 s (48 k-points, bands at 4 k-points) to 20 s (32 k-points, bands at 106 k-points) on 16 vCPUs (AMD EPYC), summing to 37 s.", "Our DFT code, HSE06 single point with band energies (44 atoms, 48 k-points, bands at 2 k-points): 3.6 min on 32 vCPUs (Intel Xeon).", "Our DFT code, r²SCAN DFPT Γ-point phonons, permittivity and Born charges with their ground state (44 atoms, 60 k-points, further k-points of its own for the field's response): 96 s on 16 vCPUs (AMD EPYC).", "pydefect, finite-size charge corrections, 10 runs: 2 to 3 s each on 4 vCPUs (AMD EPYC), summing to 26 s.", "Its runs, timed or not, include those on the perfect crystal, and the semilocal search for the defect's structures."]}}